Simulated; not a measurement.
{"formula": "Al2Si2O7", "space_group": "C2/m", "property": "doping limits", "method": {"name": "r²SCAN supercells of the charged native defects, at one k-point, corrected for their size, and set against HSE06's band edges", "program": "VASP 6.6.1, with our DFT code for the band edges and the permittivity, and pydefect 0.10.1 for the correction", "known_error": "Where two crystals' limits differed by 0.75 eV or more, the one with the lower value had reached the higher measured carrier density in 26 of 26 p-type pairs, mostly against three oxides, and 36 of 47 n-type ones, and in wide gaps the limits can be too hopeful by 0.7 eV or more."}, "notes": ["The limits are from vacancies of Al, Si and O; the vacancy of a whole Si₂O₇ ion; interstitial Al, Si and O; the antisites O on Al, O on Si, Al on O, Si on O, Si on Al and Al on Si. Net charges are in brackets, with any spin. With its electrons paired, each is taken at its usual charges, or, if it has none, at growing charges of both signs, up to one that is too great for it, and beyond 4 only as far as its ions' full charges lead. Unpaired electrons are tried where one of those states has a level for them. A listed state needn't be the defect's stable one anywhere in the gap, and at a high charge may include carriers that the host traps beside it. No molecular ion was calculated as an interstitial. The supercell has 88 atoms, and its images lie 9.7 Å apart. There, at one mean-value k-point, away from Γ, VASP relaxed 121 defect structures with PBEsol, and then, with r²SCAN, each defect's best at each charge that it held. A relaxation stops, often at its first step in the second functional, once it is predicted to gain under 4 meV more in the first or 8 meV in the second, and that gain is counted. One that runs out of steps may have up to 50 meV left. The size correction (after Kumagai and Oba) uses a static permittivity of 7.7 to 18.7 by axis.", "A limit is the Fermi level at which the first of these native defects costs nothing, and says nothing of whether a dopant dissolves or is shallow.", "The remaining notes are on the crystal's structure and ground state.", "The gap in r²SCAN is typically 20 to 30% too narrow, by our tests."], "caution": "Some of these results are doubtful; see the notes after them.", "values": {"host_band_gap_eV": 7.29, "p_type_limit_above_valence_band_eV": null, "n_type_limit_below_conduction_band_eV": 2.09, "growth_for_these_limits": "the best for each doping", "are_only_lower_bounds": true}, "structure": {"cell": {"a": 6.014, "b": 7.963, "c": 4.63, "beta": 104.07}, "sites": [["Al", "4g", 0, 0.3137, 0], ["Si", "4i", 0.233, 0, 0.4004], ["O", "2c", 0, 0, 0.5], ["O", "4i", 0.413, 0, 0.7333], ["O", "8j", 0.2307, 0.1702, 0.2038]], "relaxed_in": "r²SCAN", "starting_structure": "a calculated one from the Open Quantum Materials Database"}, "ground_state": {"method": "r²SCAN", "program": "our DFT code", "energy_above_hull_meV_per_atom": 81, "magnetic_order": "none"}, "notes_on_the_results": {"notes": ["The perfect crystal gains by a distortion that a defect or a carrier set off in another calculation, so it is probably unstable at 0 K, and these numbers are for the undistorted form.", "Aligned by the mean electrostatic potential, HSE06's valence-band top lies 0.89 eV below r²SCAN's, and its conduction-band bottom 0.18 eV above r²SCAN's, whose gap is 6.23 eV with the supercell's settings. The chemical potentials are bounded by the crystal's competing phases, calculated in our DFT code with r²SCAN at 0 K, and by O₂ at 1000 K and 1 bar, with free energies from CODATA and the NIST-JANAF tables. Any lower form of its own formula is ignored. These energies put the crystal 81 meV per atom above its competing phases of other formulas, so it is taken as level with them, which narrows the chemical potentials' range or fixes them. No growth is in equilibrium with so unstable a crystal. Its own atoms' chemical potentials are on average 0.08 eV higher than those that are used, and one element's may be many times that, which could shift a limit either way.", "p-type limit: not settled, since the whole cell rearranged around one form of Al on O (5+), which might pin first. The structures that did settle put it at 2.32 eV or more, counted from the valence-band top into the gap. With the Fermi level at that value, the O vacancy (2+) costs nothing. This is with chemical potentials, counted from the elements at 0 K, of −6.64 eV for Al, −6.86 eV for Si and −1.10 eV for O, in equilibrium with O₂ gas at 1000 K and 1 bar, solid SiO₂ from the Materials Project and solid Al₂SiO₅ from the Materials Project.", "In that growth, with the Fermi level at the valence-band top, the formation energies, in the order in which the donors would pin it, are −4.64 eV for the O vacancy (2+), −1.57 eV for Si on Al (+), −4.37 eV for the O vacancy (3+, spin 1/2), −8.33 eV for the Si₂O₇ vacancy (6+), −3.57 eV for interstitial Al (3+), −5.87 eV for Al on O (5+), −8.04 eV for the Si₂O₇ vacancy (7+, spin 1/2), −3.65 eV for interstitial Si (4+), −3.92 eV for the Si₂O₇ vacancy (5+, spin 1/2), −2.94 eV for Si on O (5+, spin 1/2), −2.09 eV for Al on O (4+, spin 1/2), −1.15 eV for Si on O (4+), 0.55 eV for Al on O (3+), 1.35 eV for interstitial Si (3+, spin 1/2), 2.53 eV for O on Al (4+, spin 3/2), 2.99 eV for O on Al (3+, spin 1), 3.86 eV for Si on O (3+, spin 1/2), 3.20 eV for interstitial Al (2+, spin 1/2), 3.36 eV for O on Si (2+), 3.38 eV for Al on O (2+, spin 1/2), 3.87 eV for O on Al (2+, spin 1/2), 6.85 eV for Si on O (2+), 4.79 eV for O on Si (+, spin 1/2), 5.09 eV for O on Al (+), 8.68 eV for Al on O (+) and 11.89 eV for Si on O (+, spin 1/2). Where a defect costs more at a greater charge, by these energies it never takes that charge with the Fermi level in the gap. For O on Si (4+), a lower form of Al on O (3+), a lower form of Si on O (2+), a lower form of Si on O (4+) and Si on O (6+) there is only a rough estimate from PBEsol, by which each would pin the Fermi level later. Around the O vacancy (2+), its 2 nearest Si (at first 1.58 Å away) move about 0.25 Å outwards.", "n-type limit: 2.09 eV, counted from the conduction-band bottom into the gap. With the Fermi level there, Al on Si (−) costs nothing. This is with chemical potentials, counted from the elements at 0 K, of −1.50 eV for Al, 0.00 eV for Si and −4.53 eV for O, in equilibrium with elemental Si, solid SiO₂ from the Materials Project and solid Al₂SiO₅ from the Materials Project.", "In that growth, with the Fermi level at the conduction-band bottom, the formation energies, in the order in which the acceptors would pin it, are −2.09 eV for Al on Si (−), −1.50 eV for interstitial O (2−), 1.91 eV for Si on O (2−), 7.11 eV for Al on O (4−, spin 1/2), 6.62 eV for Al on O (3−), 2.95 eV for interstitial O (−, spin 1/2), 6.81 eV for Al on O (2−, spin 1/2), 3.43 eV for Si on O (−, spin 1/2), 6.28 eV for Al on O (−) and 10.29 eV for O on Al (−). Where a defect costs more at a greater charge, by these energies it never takes that charge with the Fermi level in the gap. For the Al vacancy (3−), the Si vacancy (4−), a lower form of O on Al (−), O on Al (3−), O on Al (5−), O on Al (2−), O on Si (2−), O on Si (4−), O on Si (6−), a lower form of Al on O (−), a lower form of Al on O (3−), a lower form of Si on O (2−) and Si on O (4−) there is only a rough estimate from PBEsol, by which each would pin the Fermi level later. Al on Si (−) has 5 O at 1.70 to 2.05 Å, where Si had 4 O at 1.58 to 1.65 Å.", "HSE06 often falls short in a gap this wide. DD-RSH-CAM, a hybrid whose exact exchange follows the crystal's screening in r²SCAN, puts the band edges 9.5 eV apart, by our DFT code and without spin–orbit coupling. In oxides that is often 0.5 eV or more too wide. With its edges in place of HSE06's, the same defects would give an n-type limit of 2.68 eV. That can't be trusted across so large a difference, but the limits from HSE06 are probably too hopeful.", "A hole or an electron in a wide orbital that is made of a band's own states is taken to move with that band's edge from r²SCAN to HSE06. The formation energies above include that change, which is 0.89 eV for the O vacancy (3+, spin 1/2) and 0.18 eV for interstitial Al (2+, spin 1/2).", "The remaining notes are on the crystal's structure and ground state.", "Another structure of this formula, one from the Materials Project in space group C2/c, lies 73 meV per atom below the crystal."]}, "run_times": {"this_property": ["Our DFT code, r²SCAN single point (11 atoms, 80 k-points): 5 s on 4 vCPUs (AMD EPYC).", "Our DFT code, HSE06 single point with band energies (11 atoms, 48 k-points, bands at 1 k-point): 17 s on 16 vCPUs (AMD EPYC).", "Our DFT code, r²SCAN single point with band energies (11 atoms, 192 k-points, bands at 4 k-points): 8 s on 4 vCPUs (AMD EPYC).", "Our DFT code, r²SCAN DFPT Γ-point phonons, permittivity and Born charges with their ground state (11 atoms, 80 k-points, further k-points of its own for the field's response): 12 s on 16 vCPUs (AMD EPYC).", "pydefect, finite-size charge corrections, 160 runs: 2 to 3 s each on 4 vCPUs, summing to 6.5 min.", "Our DFT code, r²SCAN DFPT permittivity and Born charges with their ground state (11 atoms, 80 k-points, further k-points of its own for the field's response): 8 s on 16 vCPUs (Intel Xeon).", "Our DFT code, RPA@r²SCAN dielectric matrix at one q-point with its ground state (11 atoms, 5 k-points, 965 empty bands, 150 eV screening cutoff): 6 s on 16 vCPUs (AMD EPYC).", "Our DFT code, DD-RSH-CAM single point (11 atoms, 48 k-points): 20 s on 16 vCPUs (Intel Xeon).", "Our DFT code, DD-RSH-CAM's screened stand-in single point with band energies (11 atoms, 48 k-points, bands at 1 k-point): 12 s on 16 vCPUs (AMD EPYC).", "Its runs, timed or not, include those on the perfect crystal, and any on an element, but not those behind its hull of competing phases."]}}